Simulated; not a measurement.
{"material": "amorphous In₂O₃", "defect": "interstitial N", "method": "These results are calculated by density functional theory, in the hybrid HSE06 unless a key names another functional. The film is modelled by 6 periodic cells, with no surface, which were chosen from 8 for a low energy and a wide gap. First the learned potential PET-MAD-S 1.6 quenched them from the melt at about 60 K/ps, with springs to keep hot anions from pairing. r²SCAN then aged each by keeping whichever of over 100 local disturbances lowered it, and r²SCAN+rVV10 relaxed it to zero stress. Plain r²SCAN then relaxed its atoms once more. Each site is a random hollow of a cell. The film only relaxes about the defect, and isn't melted or annealed with it, so an impurity that was there during growth may be bonded otherwise. The search can move the defect by a bond or more, and to another place at each charge. Our plane-wave PAW DFT code relaxed each charge at fixed volume and spin, first in r²SCAN (500 eV) from distorted starts and from the neighbouring charges' structures, and then in HSE06 (450 eV) from the best of those, at the k-point (¼, ¼, ¼), with Γ too for the band edges. Spin–orbit coupling and zero-point motion are left out. Charged cells have Kumagai and Oba's correction, and vertical levels that of Gake et al., both in our own code, with the film's dielectric constants from perturbation theory in r²SCAN, at Γ in one to three of its cells.", "known_error": "In our tests, mostly on vacancies, H and main-group guests in oxides and nitrides, a site's thermodynamic level in HSE06 moved by 0.05 eV in VASP at the same structures (root mean square), by 0.2 in a cell four times as large, and by 0.2 with 60% more starts, which moved a mean of six sites by 0.1. Most hardly moved, and a few by 1 eV or more. Those starts moved HSE06's vertical levels by 0.4 eV, and formation energies in both HSE06 and r²SCAN by 0.2, apart from two sites in Si₃N₄. Where we compared them, HSE06's gaps of such cells lay from about 1.5 eV under measured ones (SiO₂ and AlN) to about 1 over (Nb₂O₅), so whether a level near an edge is in a real film's gap isn't settled.", "check_against_measurements": "In HSE06, eleven vertical levels in amorphous oxides were 0.9 eV from measured absorption, photoemission and detrapping energies (root mean square), which misses our bar of 0.6, though an absorption also has the attraction that these leave out. The error in a change was 1.2 eV, against 2.1 for predicting none. HSE06's thermodynamic levels in two silicate glasses failed against redox potentials in melts: under 80% of pairs were in order, and changes were worse than predicting none. A melt compensates each charge and these cells don't, and the errors follow the defect's charge, by about 1 eV for each unit.", "definitions": "A level is the Fermi level at which two relaxed charges are equal in energy, whatever barrier lies between them. A vertical level keeps the atoms of its first charge, and has no attraction between electron and hole. Each method's edges are its own highest filled and lowest empty levels of the same cell with nothing added. They can be tail states, and they and the film's own traps can lie on the miscoordinated atoms that a fast quench leaves. U is the level at which a charge gains an electron less that at which it loses one. It is given only at sites where every carrier is on or beside the defect, so its mean needn't be the difference of the mean levels. A carrier counts as spread if under about half of it lies in a sphere of 15 atoms' volume. So small a cell can't hold a shallow, hydrogen-like state. A state with no unpaired electron is spin-restricted. Each method has its own state of each charge, which is the lowest that it found, except that one with a spread carrier has to be 0.7 eV lower to count, and one with a carrier trapped elsewhere 0.5 eV. Charges that weren't tried can be lower, as the film itself can trap further carriers. A bond is any contact within 0.45 Å of the covalent radii's sum that no third atom bridges at over 80°. Formation energies have the Fermi level at the method's own valence edge, and exchange atoms with N₂ molecules. They leave out what the glass itself gained, where undoing the defect shows a gain. An atom's spin or share is that in its Voronoi cell.", "charges_tried": ["+1", "0", "−1", "−2", "−3"], "site": "5 of 6", "place_angstrom": [6.52, 1.89, 9.36], "the_host_cells_atoms_by_number_of_bonds_in_r2scan": {"In": {"4": 1, "5": 16, "6": 25}, "O": {"3": 18, "4": 45}}, "structure_before_relaxing_made_from_the_r2scan_host": {"lattice_angstrom": [[11.082, 0.088, -0.515], [0.084, 11.219, 0.023], [-0.516, 0.017, 11.372]], "positions_angstrom": {"In1": [3.21, 7.1, 1.6], "In2": [7.76, 7.06, 2.15], "In3": [7.23, 2.77, 7.62], "In4": [1.59, 1.68, 11.07], "In5": [4.67, 5.06, 7.81], "In6": [4.17, 2.0, 8.85], "In7": [0.44, 5.51, 0.31], "In8": [4.69, 6.57, 4.82], "In9": [-0.03, 9.4, 11.03], "In10": [6.62, 4.74, 10.38], "In11": [10.27, 2.87, 4.94], "In12": [2.03, 4.19, 6.14], "In13": [7.79, 0.8, 4.27], "In14": [5.88, 9.59, 2.87], "In15": [7.46, 8.31, 5.59], "In16": [10.37, 0.81, 7.76], "In17": [8.93, 3.39, 1.87], "In18": [9.41, 5.43, 7.63], "In19": [0.04, 0.72, 2.55], "In20": [10.26, 8.63, 7.57], "In21": [7.61, 4.67, 4.9], "In22": [3.17, 10.27, 1.17], "In23": [5.38, -0.2, 6.3], "In24": [1.41, 6.4, 8.99], "In25": [2.42, 9.97, 8.76], "In26": [5.77, 4.24, 2.2], "In27": [1.27, 4.18, 2.99], "In28": [5.88, 1.47, 0.74], "In29": [9.35, 2.78, 10.25], "In30": [10.54, 6.9, 4.77], "In31": [8.58, 10.85, 1.21], "In32": [5.67, 8.15, 8.27], "In33": [0.11, 8.11, 2.44], "In34": [7.49, 10.87, 8.99], "In35": [2.67, 9.39, 4.57], "In36": [10.71, 10.42, 4.84], "In37": [3.27, 1.39, 3.31], "In38": [5.89, 9.52, -0.27], "In39": [2.15, 0.8, 6.39], "In40": [2.9, 4.56, 11.06], "In41": [8.24, 7.45, 10.25], "In42": [4.92, 3.01, 5.35], "O43": [6.7, 10.21, 4.72], "O44": [1.82, 8.74, 1.4], "O45": [0.97, 8.45, 9.26], "O46": [10.6, 10.17, 0.95], "O47": [9.93, 4.34, 0.31], "O48": [9.5, 8.92, 5.66], "O49": [8.37, 2.82, 3.85], "O50": [9.68, 10.19, 8.94], "O51": [6.86, 9.66, 7.29], "O52": [3.96, 1.11, 5.29], "O53": [8.23, 4.2, 9.09], "O54": [4.55, 5.49, 1.16], "O55": [7.71, 6.32, 0.2], "O56": [0.66, 10.52, 7.33], "O57": [10.6, 7.63, -0.2], "O58": [1.55, 10.74, 10.7], "O59": [6.84, 0.37, 2.34], "O60": [4.86, 2.38, 2.39], "O61": [2.57, 0.8, 8.45], "O62": [7.72, 5.04, 2.74], "O63": [6.73, 0.17, 10.93], "O64": [2.75, 3.33, 4.2], "O65": [5.63, 3.45, 9.09], "O66": [1.21, 6.13, 2.27], "O67": [6.93, 8.95, 9.85], "O68": [3.42, 7.65, 3.67], "O69": [1.97, 0.9, 1.71], "O70": [6.42, 7.64, 3.71], "O71": [8.74, 7.32, 8.28], "O72": [9.57, 11.17, 3.2], "O73": [7.42, 9.04, 1.39], "O74": [0.33, 4.84, 4.98], "O75": [9.01, 3.77, 6.41], "O76": [10.92, 2.77, 2.84], "O77": [11.05, 2.01, 9.34], "O78": [1.33, 0.1, 4.44], "O79": [5.76, 7.34, 6.39], "O80": [4.69, 11.21, 0.14], "O81": [4.67, 8.66, 1.22], "O82": [0.08, 6.66, 7.31], "O83": [2.88, 4.98, 8.99], "O84": [5.43, 4.7, 4.19], "O85": [6.99, 3.3, 0.66], "O86": [9.53, 1.6, 0.71], "O87": [5.79, 12.0, 8.19], "O88": [5.74, 6.25, 9.14], "O89": [3.49, 2.55, 10.79], "O90": [9.59, 0.9, 5.74], "O91": [1.75, 3.68, 0.8], "O92": [9.65, 7.33, 2.91], "O93": [4.15, 9.03, 9.37], "O94": [0.89, 2.47, 6.62], "O95": [6.27, 4.3, 6.54], "O96": [0.7, 8.58, 4.52], "O97": [3.92, 10.51, 3.19], "O98": [3.43, 9.99, 6.46], "O99": [1.84, 6.4, 11.13], "O100": [6.57, 1.68, 5.75], "O101": [8.49, 1.46, 8.64], "O102": [3.35, 5.79, 6.27], "O103": [3.7, 3.16, 7.07], "O104": [-0.19, 5.17, 9.62], "O105": [8.58, 6.38, 5.56], "N106": [6.52, 1.89, 9.36]}}, "gap_in_hse06_ev": 2.21, "gap_in_r2scan_ev": 1.24, "levels": [{"charges": "+1/0", "above_valence_edge_in_hse06_ev": 2.31, "below_conduction_edge_in_hse06_ev": -0.1, "above_valence_edge_in_r2scan_ev": 1.59, "notes_on_hse06": ["Here it lies above the conduction edge, so charge 0 is at best metastable."]}, {"charges": "0/−1", "above_valence_edge_in_hse06_ev": 2.61, "below_conduction_edge_in_hse06_ev": -0.4, "above_valence_edge_in_r2scan_ev": 1.84, "notes_on_hse06": ["Here it lies above the conduction edge, so charge −1 is at best metastable."]}, {"charges": "−1/−2", "above_valence_edge_in_hse06_ev": 3.1, "below_conduction_edge_in_hse06_ev": -0.89, "above_valence_edge_in_r2scan_ev": 2.1, "notes_on_hse06": ["Here it lies above the conduction edge, so charge −2 is at best metastable."]}, {"charges": "−2/−3", "above_valence_edge_in_hse06_ev": 1.92, "below_conduction_edge_in_hse06_ev": 0.29, "above_valence_edge_in_r2scan_ev": 1.34, "notes_on_hse06": ["Here neither charge is the lowest anywhere in the gap."]}, {"charges": "−1/−3", "above_valence_edge_in_hse06_ev": 2.51, "below_conduction_edge_in_hse06_ev": -0.3, "above_valence_edge_in_r2scan_ev": 1.72, "notes_on_hse06": ["Here it lies above the conduction edge, so charge −3 is at best metastable."]}], "vertical_levels": [{"from_charge": "0", "to_charge": "+1", "above_valence_edge_in_hse06_ev": 1.01, "below_conduction_edge_in_hse06_ev": 1.2}, {"from_charge": "−1", "to_charge": "0", "above_valence_edge_in_hse06_ev": 1.25, "below_conduction_edge_in_hse06_ev": 0.96}, {"from_charge": "−2", "to_charge": "−3", "above_valence_edge_in_hse06_ev": 3.18, "below_conduction_edge_in_hse06_ev": -0.97, "notes_on_hse06": ["Here it lies within the conduction band."]}, {"from_charge": "−3", "to_charge": "−2", "above_valence_edge_in_hse06_ev": 0.94, "below_conduction_edge_in_hse06_ev": 1.27}], "u_by_charge_in_hse06_ev": {"0": 0.3, "−1": 0.49, "−2": -1.18}, "states_in_hse06": [{"charge": "+1", "unpaired_electrons": 2, "carriers": "on or beside the defect", "lowest_of_the_charges_tried_at_fermi_levels": "throughout the gap", "formation_energy_in_hse06_ev": 1.62, "formation_energy_in_r2scan_ev": 2.19, "correction_included_in_hse06_ev": 0.19, "bonds_of_the_added_N": "O at 1.23, In at 2.32, In at 2.44 Å", "new_bonds_between_anions": ["O53–N106 at 1.23 Å"], "atoms_with_most_spin": [{"atom": "N106", "spin": 1.15}, {"atom": "O53", "spin": 0.6, "from_the_added_atom_angstrom": 1.2, "bonds": "N at 1.23, In at 2.38 Å"}], "other_minima": [{"uncorrected_energy_over_this_in_hse06_ev": 0.14, "unpaired_electrons": 0}, {"uncorrected_energy_over_this_in_hse06_ev": 0.34, "unpaired_electrons": 0}, {"uncorrected_energy_over_this_in_hse06_ev": 0.74, "unpaired_electrons": 0}], "unpaired_electrons_tried_in_either_method": [0, 2], "starts": {"HSE06": 5, "r²SCAN": 27}, "largest_force_ev_per_angstrom": 0.018, "relaxed_positions_of_atoms_that_moved_over_0.15_angstrom": {"In1": [3.23, 6.93, 1.51], "In3": [7.32, 2.54, 7.3], "In7": [0.5, 5.28, 0.3], "In10": [5.89, 5.17, 10.83], "In12": [1.93, 4.21, 6.63], "In18": [9.4, 5.66, 7.4], "In20": [10.26, 8.79, 7.52], "In22": [3.18, 10.11, 1.22], "In24": [1.2, 6.46, 9.08], "In27": [1.29, 4.29, 3.39], "In29": [9.3, 2.56, 10.33], "In38": [5.95, 9.34, -0.21], "In40": [2.93, 4.31, 10.75], "In41": [8.35, 7.37, 10.17], "In42": [4.74, 3.08, 5.38], "O44": [1.83, 8.58, 1.33], "O47": [9.9, 4.22, 0.21], "O53": [7.8, 5.07, 9.05], "O54": [4.7, 5.3, 0.9], "O65": [4.79, 3.93, 9.6], "O66": [1.27, 5.94, 2.22], "O68": [3.34, 7.5, 3.64], "O71": [8.7, 7.49, 8.15], "O74": [0.36, 4.86, 5.25], "O80": [4.97, 10.9, 0.74], "O81": [4.68, 8.41, 1.2], "O82": [0.04, 6.81, 7.27], "O83": [2.4, 4.9, 8.62], "O87": [5.93, 12.26, 8.11], "O88": [5.33, 6.47, 9.22], "O89": [3.53, 2.12, 10.86], "O91": [1.81, 3.54, 0.45], "O92": [9.72, 7.18, 2.84], "O93": [4.26, 9.28, 9.38], "O94": [0.79, 2.39, 6.74], "O95": [6.22, 4.21, 6.68], "O99": [1.91, 6.19, 11.05], "O100": [6.49, 1.73, 5.55], "O102": [3.44, 5.65, 6.18], "O104": [-0.48, 5.31, 9.6], "N106": [7.68, 3.88, 9.31]}}, {"charge": "0", "unpaired_electrons": 1, "carriers": "on or beside the defect", "formation_energy_in_hse06_ev": 3.93, "formation_energy_in_r2scan_ev": 3.78, "bonds_of_the_added_N": "O at 1.33, In at 2.14, In at 2.18 Å", "new_bonds_between_anions": ["O53–N106 at 1.33 Å"], "atoms_with_most_spin": [{"atom": "N106", "spin": 0.71}, {"atom": "O53", "spin": 0.24, "from_the_added_atom_angstrom": 1.3, "bonds": "N at 1.33, In at 2.34, In at 2.42, In at 2.51 Å"}], "other_minima": [{"uncorrected_energy_over_this_in_hse06_ev": 0.08, "unpaired_electrons": 1}, {"uncorrected_energy_over_this_in_hse06_ev": 0.59, "unpaired_electrons": 1, "carriers": "some spread over the cell"}], "unpaired_electrons_tried_in_either_method": [1, 3], "starts": {"HSE06": 3, "r²SCAN": 28}, "largest_force_ev_per_angstrom": 0.021, "relaxed_positions_of_atoms_that_moved_over_0.15_angstrom": {"In1": [3.26, 6.93, 1.5], "In3": [7.28, 2.6, 7.39], "In7": [0.53, 5.31, 0.32], "In10": [5.97, 5.15, 10.73], "In12": [1.93, 4.22, 6.61], "In14": [5.87, 9.75, 2.81], "In18": [9.31, 5.63, 7.45], "In22": [3.19, 10.11, 1.2], "In24": [1.18, 6.44, 9.06], "In27": [1.28, 4.28, 3.37], "In29": [9.27, 2.66, 10.31], "In38": [5.99, 9.35, -0.21], "In40": [2.96, 4.32, 10.74], "In41": [8.37, 7.27, 10.16], "In42": [4.75, 3.08, 5.35], "O44": [1.84, 8.58, 1.33], "O53": [7.69, 5.07, 9.16], "O54": [4.72, 5.32, 0.85], "O55": [7.67, 6.51, 0.24], "O59": [6.98, 0.5, 2.34], "O65": [4.8, 3.92, 9.57], "O66": [1.32, 5.96, 2.24], "O71": [8.67, 7.49, 8.14], "O74": [0.36, 4.86, 5.22], "O80": [5.01, 10.9, 0.79], "O81": [4.68, 8.42, 1.18], "O83": [2.38, 4.87, 8.62], "O87": [5.89, 12.23, 8.12], "O88": [5.2, 6.5, 9.23], "O89": [3.53, 2.11, 10.86], "O91": [1.84, 3.56, 0.44], "O92": [9.72, 7.19, 2.84], "O93": [4.29, 9.35, 9.37], "O99": [1.91, 6.2, 11.04], "O100": [6.51, 1.76, 5.59], "O101": [8.53, 1.33, 8.49], "O102": [3.4, 5.69, 6.17], "O104": [-0.51, 5.34, 9.63], "N106": [7.83, 3.75, 9.16]}}, {"charge": "−1", "unpaired_electrons": 0, "carriers": "on or beside the defect", "formation_energy_in_hse06_ev": 6.54, "formation_energy_in_r2scan_ev": 5.62, "correction_included_in_hse06_ev": 0.06, "bonds_of_the_added_N": "O at 1.46, In at 2.13, In at 2.13, In at 2.19 Å", "new_bonds_between_anions": ["O53–N106 at 1.46 Å"], "other_minima": [{"uncorrected_energy_over_this_in_hse06_ev": 0.61, "unpaired_electrons": 2, "carriers": "some away from the defect"}], "unpaired_electrons_tried_in_either_method": [0, 2], "starts": {"HSE06": 3, "r²SCAN": 34}, "largest_force_ev_per_angstrom": 0.021, "relaxed_positions_of_atoms_that_moved_over_0.15_angstrom": {"In4": [1.4, 1.66, 11.18], "In5": [4.52, 5.13, 7.82], "In10": [6.23, 4.88, 10.55], "In12": [1.92, 4.24, 6.49], "In18": [9.39, 5.65, 7.42], "In20": [10.32, 8.81, 7.48], "In24": [1.25, 6.47, 9.02], "In27": [1.31, 4.2, 3.13], "In29": [9.18, 2.77, 10.26], "In38": [5.98, 9.38, -0.24], "In40": [2.95, 4.37, 10.9], "In41": [8.32, 7.19, 10.06], "In42": [4.78, 3.08, 5.37], "O44": [1.85, 8.62, 1.29], "O51": [6.78, 9.81, 7.34], "O53": [7.98, 5.26, 8.93], "O54": [4.59, 5.36, 1.06], "O65": [4.65, 3.94, 9.63], "O71": [8.74, 7.59, 8.07], "O80": [4.84, 11.03, 0.33], "O82": [0.07, 6.8, 7.23], "O83": [2.38, 4.89, 8.53], "O87": [5.83, 12.28, 8.2], "O88": [5.35, 6.41, 9.19], "O89": [3.33, 2.25, 10.88], "O93": [4.23, 9.2, 9.37], "O99": [1.93, 6.22, 11.03], "O101": [8.51, 1.36, 8.5], "O102": [3.42, 5.7, 6.12], "O104": [-0.39, 5.34, 9.61], "N106": [7.65, 3.89, 9.3]}}, {"charge": "−2", "unpaired_electrons": 1, "carriers": "on or beside the defect", "formation_energy_in_hse06_ev": 9.64, "formation_energy_in_r2scan_ev": 7.72, "correction_included_in_hse06_ev": 0.16, "bonds_of_the_added_N": "In at 2.15, In at 2.20, In at 2.30 Å", "atoms_with_most_spin": [{"atom": "N106", "spin": 0.84}], "unpaired_electrons_tried_in_either_method": [1], "starts": {"HSE06": 1, "r²SCAN": 24}, "largest_force_ev_per_angstrom": 0.023, "relaxed_positions_of_atoms_that_moved_over_0.15_angstrom": {"In1": [3.25, 6.93, 1.53], "In3": [7.3, 2.59, 7.36], "In5": [4.58, 5.26, 7.88], "In6": [4.1, 1.86, 8.87], "In7": [0.59, 5.33, 0.2], "In10": [6.47, 4.86, 10.42], "In12": [1.85, 4.17, 6.73], "In22": [3.17, 10.1, 1.2], "In24": [1.5, 6.62, 8.95], "In25": [2.44, 9.74, 8.64], "In27": [1.29, 4.32, 3.4], "In32": [5.23, 8.28, 8.26], "In37": [3.39, 1.36, 3.21], "In38": [5.98, 9.41, -0.17], "In40": [3.08, 4.36, 10.8], "In42": [4.64, 3.2, 5.42], "O44": [1.82, 8.57, 1.39], "O45": [0.78, 8.53, 9.41], "O51": [6.65, 9.72, 7.3], "O53": [5.63, 6.44, 9.18], "O54": [4.57, 5.3, 1.08], "O56": [0.48, 10.34, 7.34], "O58": [1.62, 10.67, 10.82], "O59": [7.03, 0.52, 2.34], "O61": [2.46, 0.61, 8.42], "O64": [2.8, 3.2, 4.12], "O65": [4.83, 3.88, 9.57], "O66": [1.26, 5.95, 2.2], "O68": [3.3, 7.49, 3.69], "O74": [0.37, 4.84, 5.26], "O77": [10.95, 1.88, 9.37], "O80": [5.03, 10.91, 0.95], "O81": [4.67, 8.43, 1.19], "O83": [2.52, 4.84, 8.61], "O87": [5.88, 12.27, 8.1], "O88": [3.09, 7.76, 8.1], "O89": [3.56, 2.06, 10.86], "O91": [1.88, 3.56, 0.35], "O92": [9.7, 7.18, 2.91], "O93": [4.39, 9.77, 9.46], "O94": [0.74, 2.36, 6.74], "O95": [6.13, 4.19, 6.77], "O97": [3.83, 10.37, 3.25], "O99": [2.0, 6.24, 11.02], "O100": [6.54, 1.77, 5.58], "O102": [3.56, 5.25, 6.03], "O103": [3.46, 2.78, 7.1], "O104": [-0.19, 5.32, 9.52], "N106": [8.12, 4.25, 9.18]}}, {"charge": "−3", "unpaired_electrons": 0, "formation_energy_in_hse06_ev": 11.57, "formation_energy_in_r2scan_ev": 9.06, "correction_included_in_hse06_ev": 0.55, "bonds_of_the_added_N": "In at 2.10, In at 2.12, In at 2.19, In at 2.21 Å", "unpaired_electrons_tried_in_either_method": [0], "starts": {"HSE06": 1, "r²SCAN": 13}, "largest_force_ev_per_angstrom": 0.018, "relaxed_positions_of_atoms_that_moved_over_0.15_angstrom": {"In1": [3.25, 6.94, 1.54], "In5": [4.56, 5.29, 7.85], "In6": [4.07, 1.89, 8.88], "In7": [0.6, 5.34, 0.21], "In12": [1.83, 4.2, 6.71], "In14": [5.86, 9.74, 2.81], "In18": [9.25, 5.36, 7.81], "In22": [3.17, 10.11, 1.2], "In23": [5.41, -0.04, 6.24], "In24": [1.5, 6.62, 8.94], "In25": [2.44, 9.75, 8.61], "In27": [1.28, 4.31, 3.38], "In30": [10.4, 6.94, 4.86], "In32": [5.23, 8.29, 8.26], "In37": [3.39, 1.36, 3.2], "In38": [5.97, 9.43, -0.17], "In39": [2.27, 0.92, 6.35], "In40": [3.08, 4.38, 10.81], "In42": [4.65, 3.21, 5.41], "O44": [1.82, 8.57, 1.39], "O45": [0.8, 8.53, 9.42], "O51": [6.64, 9.72, 7.3], "O52": [4.06, 1.17, 5.15], "O53": [5.65, 6.43, 9.15], "O54": [4.55, 5.31, 1.1], "O56": [0.48, 10.32, 7.36], "O58": [1.61, 10.69, 10.83], "O59": [7.02, 0.5, 2.37], "O61": [2.44, 0.63, 8.42], "O64": [2.78, 3.19, 4.12], "O65": [4.8, 3.9, 9.56], "O66": [1.27, 5.96, 2.21], "O68": [3.3, 7.52, 3.69], "O74": [0.36, 4.85, 5.23], "O77": [10.94, 1.89, 9.38], "O80": [5.02, 10.93, 0.96], "O81": [4.66, 8.44, 1.18], "O83": [2.51, 4.84, 8.59], "O87": [5.86, 12.28, 8.16], "O88": [3.11, 7.75, 8.1], "O89": [3.56, 2.06, 10.88], "O91": [1.9, 3.57, 0.37], "O93": [4.37, 9.77, 9.47], "O94": [0.75, 2.38, 6.73], "O95": [6.07, 4.24, 6.68], "O97": [3.83, 10.38, 3.25], "O98": [3.46, 10.12, 6.39], "O99": [2.01, 6.25, 11.01], "O101": [8.48, 1.31, 8.51], "O102": [3.52, 5.28, 6.0], "O103": [3.45, 2.79, 7.09], "O104": [-0.17, 5.32, 9.54], "O105": [8.42, 6.41, 5.52], "N106": [8.02, 4.04, 9.08]}}]}